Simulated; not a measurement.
{"formula": "YScAl2", "space_group": "P4/mmm", "property": "orbital make-up of the electronic states", "method": {"name": "r²SCAN, with Löwdin's projections of the states", "program": "our DFT code", "known_error": "In our tests on 61 crystals, our DFT code and VASP agreed within 0.05 eV on a centre and 1 point on a share nine times in ten, but another choice of orbitals often changes a share by 10 to 60% of itself, and typically moves a centre by 0.1 eV, or by 0.3 for an early metal's d and 0.7 for a metal's p."}, "notes": ["Our DFT code projects the states on free atoms' orbitals, made orthogonal by Löwdin's method, and our own script averages over energy, so counts and shares are approximate.", "A shell's centre is the mean energy of the middle 80% of its filled states, over all its element's atoms, and its marks are the means around their 10% and 90% points. Its count includes its share of the bonds, so a formally empty shell has one too.", "Energies are from the Fermi level, and states are counted down to −17 eV. A shell may have gaps between its marks, so its centre is a mean and needn't be a level. Weight in a distant band can pull a mark far out, and the centre too.", "Densities of states are of both spins, and are converged to about 5%, except beside narrow peaks and in dips. Those at the Fermi level are averaged over about 0.1 eV, so beside a steep edge they take in its tail.", "The rest of the states lies in shells that aren't named, such as most elements' outer s, or in no orbital, as between the atoms. Most metals' empty p shells aren't projected on, so their neighbours' counts and shares take in part of that weight.", "The d shells of Y and Sc are wide enough to take in part of the neighbours' states, so their weight in the filled states and at the Fermi level can be too high."], "caution": "The crystal's structure or ground state is in some doubt; see the notes after the results.", "structure": {"cell": {"a": 4.908, "c": 3.544}, "sites": [["Y", "1a", 0, 0, 0], ["Sc", "1c", 0.5, 0.5, 0], ["Al", "2e", 0, 0.5, 0.5]], "relaxed_in": "r²SCAN", "starting_structure": "a calculated one from the Alexandria database"}, "values": {"filled_shells": {"Y 4d": {"electrons_per_atom": 2.4, "centre_eV": -2.27, "lower_mark_eV": -5.4, "upper_mark_eV": -0.5}, "Sc 3d": {"electrons_per_atom": 1.9, "centre_eV": -1.77, "lower_mark_eV": -4.7, "upper_mark_eV": -0.3}, "Al 3p": {"electrons_per_atom": 2.2, "centre_eV": -2.47, "lower_mark_eV": -5.4, "upper_mark_eV": -0.9}}, "states_at_the_fermi_level_per_eV_per_atom": 0.36, "mean_states_per_eV_per_atom_in_ranges_from_the_fermi_level": {"−1.5 to 0 eV": 0.5, "−0.3 to 0 eV": 0.35, "0 to 0.3 eV": 0.38, "0 to 1.5 eV": 1.05}, "shares_at_the_fermi_level_percent": {"Sc 3d": 38, "Y 4d": 31, "Al 3p": 17, "the rest": 15}, "states_at_the_fermi_level_per_eV_per_atom_of_its_element": {"Y 4d": 0.45, "Sc 3d": 0.55, "Al 3p": 0.12}}, "ground_state": {"method": "r²SCAN", "program": "our DFT code", "energy_above_hull_meV_per_atom": 69, "magnetic_order": "none"}, "notes_on_the_results": {"notes": ["Within 1.5 eV of the Fermi level the density of states, per eV and atom and averaged over about 0.1 eV, is highest (1.51) at +0.80 eV. Within 1.5 eV of the Fermi level it is lowest (0.34) at +0.05 eV.", "The remaining notes are on the crystal's structure and ground state.", "Another structure of this formula, one from Alexandria in space group P4/mmm too but with its atoms arranged differently, lies 34 meV per atom below the crystal."]}, "run_times": {"this_property": ["Our DFT code, r²SCAN single point with density of states (4 atoms, 490 k-points, 3,724-point k-mesh for the density of states): 22 s on 4 vCPUs (Intel Xeon)."]}}